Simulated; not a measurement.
{"formula": "RbMo(SO4)2", "space_group": "P-3", "property": "band gap", "method": {"name": "HSE06, without phonons or spin–orbit coupling", "program": "dft", "known_error": "In our one test on a magnet of a 4d or 5d metal HSE06's gap was about 2 eV wider than the measured one, and in 44 magnetic insulators of 3d metals it missed by 0.7 eV on average."}, "notes": ["The least direct gap is taken within one spin.", "HSE06's band edges were sought on its k-mesh, at points where the ground state's bands lie at or near their edges, and where its own levels pointed to a narrower gap. So a place that symmetry doesn't fix is usually taken from those bands, and is only rough.", "Excitations within a partly filled d shell can absorb light far below this gap.", "An atomic sphere holds only a third to three quarters of a 4d or 5d ion's spin.", "Coordinates of k are in the reciprocal axes of the conventional cell.", "The remaining notes are on the crystal's structure and ground state.", "The gap in r²SCAN+U may be too narrow, but a U on Mo or W can also open a gap in a crystal that is really a metal.", "r²SCAN+U can choose the wrong magnetic order, or give one to a crystal that really has none."], "caution": "Some of these results are doubtful; see the notes after them.", "values": {"band_gap_eV": 3.96, "gap_type": "between opposite spins", "valence_top_at": "L", "conduction_bottom_at": "M", "least_direct_gap_eV": 4.77, "least_direct_gap_at": "near k = (0.26, 0.12, 0.41)", "sizes_of_the_largest_moments_within_atomic_spheres_μB": {"Mo": 1.79}}, "structure": {"cell": {"a": 4.916, "c": 8.477}, "sites": [["Rb", "1a", 0, 0, 0], ["Mo", "1b", 0, 0, 0.5], ["S", "2d", "1/3", "2/3", 0.2878], ["O", "2d", "1/3", "2/3", 0.1168], ["O", "6g", 0.0636, 0.3686, 0.3476]], "relaxed_in": "r²SCAN+U (U = 2.7 eV on Mo)", "starting_structure": "a calculated one from the Alexandria database"}, "ground_state": {"method": "r²SCAN+U", "program": "dft", "energy_above_hull_meV_per_atom": 0, "band_gap_eV": 4.34, "magnetic_order": "ferromagnetic", "kind_of_order_is_decided_in_this_method": false}, "notes_on_the_results": {"notes": ["The valence top is in the majority spin, and the conduction bottom in the other.", "HSE06 can hold up moments and open a false gap in a compound of a 4d or 5d metal that is really a metal, as many ruthenates and molybdates are.", "The remaining notes are on the crystal's structure and ground state.", "The magnetic order is undecided, since the lowest states are too close to rank with confidence."]}, "run_times": {"this_property": ["HSE06 single point with band energies (12 atoms, 36 k-points, bands at 6 k-points, spin-polarised): 16 s on 16 vCPUs (AMD EPYC).", "PBEsol+U single point (12 atoms, 18 k-points, spin-polarised): 13 s on 4 vCPUs (Intel Xeon).", "HSE06 single point (12 atoms, 36 k-points, spin-polarised): 12 s on 16 vCPUs (AMD EPYC).", "Together these used 8.3 vCPU-minutes."]}}